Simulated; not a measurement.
{"formula": "Ni2Pt9In", "space_group": "P4/mmm", "property": "electric field gradients and quadrupole couplings", "method": {"name": "r²SCAN", "program": "our DFT code", "known_error": "These runs use our DFT code's usual PAW data, as the ground state did."}, "notes": ["The gradients are for atoms at rest. Vzz is the tensor's principal value of largest size. A coupling is the size of eQVzz/h, for the isotope's tabulated quadrupole moment Q (Stone, IAEA, INDC(NDS)-0833, 2021). A site's number counts its element's sites in the structure's order.", "Spin–orbit coupling is left out, which can move the gradients at and beside Pt and In. In our tests it moved some heavy elements' by next to nothing, and Bi's in Bi₂Se₃ by over half.", "The gradients are those of the magnetic state, whose order, uneven filling of the orbitals or slight distortion can give a site a gradient or an asymmetry that the structure's symmetry forbids. Where it makes a site's atoms differ, the largest is given. An NQR line leaves out the hyperfine field of that order, which would split it.", "The remaining notes are on the crystal's structure and ground state.", "r²SCAN can give a metal moments that are too large, or that the real one lacks, and can choose the wrong order."], "caution": "Some of these results are doubtful; see the notes after them.", "values": {"sites": {"Ni": {"Vzz_1e21_V_per_m2": 1.86, "asymmetry": 0.0, "isotope": "61Ni", "quadrupole_coupling_size_MHz": 7.3, "highest_NQR_line_MHz": 3.65}, "Pt1": {"Vzz_1e21_V_per_m2": -10.9, "asymmetry": 0.0, "Vzz_axis": "along c"}, "Pt2": {"Vzz_1e21_V_per_m2": -2.81, "asymmetry": 0.54, "Vzz_axis": "at right angles to c"}, "Pt3": {"Vzz_1e21_V_per_m2": -2.92, "asymmetry": 0.0, "Vzz_axis": "along c"}, "Pt4": {"Vzz_1e21_V_per_m2": -6.81, "asymmetry": 0.02, "Vzz_axis": "at right angles to c"}, "In": {"Vzz_1e21_V_per_m2": 1.31, "asymmetry": 0.0, "isotope": "115In", "quadrupole_coupling_size_MHz": 24.5, "highest_NQR_line_MHz": 4.08}}}, "structure": {"cell": {"a": 3.908, "c": 11.72}, "sites": [["Ni", "2g", 0, 0, 0.3403], ["Pt", "1c", 0.5, 0.5, 0], ["Pt", "2e", 0, 0.5, 0.5], ["Pt", "2h", 0.5, 0.5, 0.3384], ["Pt", "4i", 0, 0.5, 0.1776], ["In", "1a", 0, 0, 0]], "relaxed_in": "r²SCAN", "starting_structure": "a calculated one from the Alexandria database"}, "ground_state": {"method": "r²SCAN", "program": "our DFT code", "energy_above_hull_meV_per_atom": 24, "magnetic_order": "antiferromagnetic"}, "notes_on_the_results": {"notes": ["At Pt2, a coarser mesh of k-points changes the gradient by 9%.", "By Löwdin's projections in our DFT code, Pt1's d orbitals hold 9.06 electrons, and dxy + dx²−y² − (dxz + dyz)/2 − dz² is +0.04, with z along the axis of Vzz; Pt3's d orbitals hold 8.95 electrons, and dxy + dx²−y² − (dxz + dyz)/2 − dz² is +0.09, with z along the axis of Vzz; Pt4's d orbitals hold 9.00 electrons, and dxy + dx²−y² − (dxz + dyz)/2 − dz² is +0.08, with z along the axis of Vzz. These counts move charge from anions to cations, so they compare only between sites with like neighbours, and to about 0.03 electron. A positive imbalance makes Vzz more positive, but uneven p orbitals, which aren't counted, often outweigh it.", "The gradient at Pt1, Pt2, Pt3 and Pt4 is what is left of large parts that cancel.", "The gradient at Ni is less sure than the known error says. In our repeats of gradients over 0.3 × 10²¹ V/m² that passed our other checks, our DFT code's and VASP's sizes differed by over a quarter at 17 of 48 sites of Ni, against 4% of the sites of most other elements.", "At Ni and In, a coarser mesh of k-points may change the gradient by up to a quarter, or by 0.04 × 10²¹ V/m² where it is small.", "We haven't compared a gradient at Pt1, Pt2, Pt3 and Pt4 with measurement, so the known error doesn't cover it."]}, "run_times": {"this_property": ["Our DFT code, r²SCAN single point with electric field gradients (24 atoms, 512 k-points, spin-polarised): 5.1 min on 16 vCPUs (Intel Xeon).", "Our DFT code, r²SCAN single point with electric field gradients on a coarser k-mesh as a check (24 atoms, 243 k-points, spin-polarised): 2.1 min on 16 vCPUs (Intel Xeon).", "Our DFT code, r²SCAN single point (24 atoms, 243 k-points, spin-polarised): 96 s on 16 vCPUs (AMD EPYC).", "Together these used 2.4 vCPU-hours."]}}